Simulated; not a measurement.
{"material": "Zn₀.₈₇₅Cd₀.₁₂₅Se₀.₀₆₂₅Te₀.₉₃₇₅/In₀.₁₂₅Al₀.₈₇₅As₀.₁₂₅Sb₀.₈₇₅ on CdSe(110)", "family": "junctions between semiconductors of different families", "design": {"substrate": "CdSe", "face": "110", "first": "Zn0.875Cd0.125Se0.0625Te0.9375", "second": "In0.125Al0.875As0.125Sb0.875"}, "junction": "Zn₀.₈₇₅Cd₀.₁₂₅Se₀.₀₆₂₅Te₀.₉₃₇₅/In₀.₁₂₅Al₀.₈₇₅As₀.₁₂₅Sb₀.₈₇₅ on CdSe(110)", "substrate": "CdSe", "face": "110", "method": "VASP. Each layer is strained to the substrate's lattice and relaxed in r²SCAN+rVV10. Its band edges are HSE06's, plus the shift that spin–orbit coupling gives the valence edge in r²SCAN. A superlattice of the two, relaxed in r²SCAN, lines them up. An alloy's conduction edge is the centre of its lowest unfolded valley. Its valence edge comes from the centre of its cell's three top levels, split again by the standard three-band formula, with its parents' calculated splitting under this strain and the cell's own strength of spin–orbit coupling.", "check_against_measurements": {"summary": "Against 14 measured junctions between families, the barrier for holes missed by 0.38 eV on average and by up to 0.75. Ten have germanium or its tin alloy as one side, six of them from one laboratory, and all ten steps came out too large in size. Only two join a III–V to a II–VI, and both came out about 0.2 eV too small. The other two, with silicon and copper chloride, came out 0.6 eV too small, and silicon-rich layers were left out of these rules after that was seen. Ten were measured on (001), where the offset depends on the interface's make-up, and all were calculated on (110). Barriers for electrons missed by 0.34 on average, their changes were no better than predicting none, and the gaps weren't scored.", "properties": {"barrier for holes": {"bar": "missed, with values 0.38 eV off on average against a bar of 0.34, though its error in a change is 0.17 where predicting no change has 0.49", "least_change_taken_as_resolved": "0.65 eV"}}, "failed": {"barrier for electrons": "an error in a change of 0.34 eV, against a bar of 0.17 and 0.33 for predicting no change"}}, "limits": "The atoms are at rest and the interfaces abrupt. Each layer is taken as coherent and uniform, whether or not it could be grown so. This method's gaps are mostly too small, by up to about 0.3 eV in cubic III–V compounds, 0.5 in cubic II–VI ones and 0.9 in ZnO, so it can close a narrow gap that is really open. Real interfaces between families mix and dope each other, which is left out. Against the centre of the top levels in cells of 256 atoms, in r²SCAN without spin–orbit coupling, an alloy's valence edge was mostly within 0.04 eV, but up to 0.12 too low in alloys of very unlike anions, whose highest, partly localised level lay up to 0.18 above it. The small cell also mixes the valleys, so the conduction edge can lie 0.3 eV above the cell's lowest level, and is then uncertain by about 0.1.", "definition": "A barrier is the step in energy that a carrier meets in passing from the first layer into the second, as the mean of the superlattice's two interfaces. For electrons it is the second layer's conduction edge less the first's, and for holes the first layer's valence edge less the second's.", "barriers_eV": {"HSE06": {"electrons": 0.094, "holes": -0.529}, "HSE06 with spin–orbit coupling": {"electrons": 0.094, "holes": -0.451}}, "alignment_as_calculated": "of type II, with electrons in the first layer and holes in the second, whose edges lie 1.32 eV apart, though its smaller barrier is near enough to zero for the method's error to change the type", "first_layer": {"material": "Zn0.875Cd0.125Se0.0625Te0.9375", "cell": "one special quasirandom structure of 32 atoms", "unstrained_a_by_Vegards_law_A": 6.115, "mean_strain_in_plane_percent": 0.0, "strain_along_growth_axis_percent": 0.0, "mean_tensile_stress_in_plane_GPa": 0.0, "mean_bond_lengths_A": {"Cd–Te": 2.78, "Zn–Se": 2.506, "Zn–Te": 2.641}, "band_gap_eV": {"HSE06": 2.037, "HSE06 with spin–orbit coupling": 1.771}, "HSE06_valleys_above_conduction_edge_eV": {"Γ": [0.0], "L": [0.62, 0.62, 0.6, 0.61], "Δ": [1.0, 0.99, 0.96], "X": [1.03, 1.05, 1.0]}, "splitting_of_top_two_valence_bands_from_its_parents_under_this_strain_eV": 0.0, "small_cells_own_highest_level_above_the_valence_edge_eV": 0.016, "structure_before_relaxing": {"cell_A": [[8.648, 0.0, 0.0], [0.0, 12.23, 0.0], [0.0, 0.0, 8.648]], "symbols": ["Zn", "Se", "Zn", "Te", "Zn", "Te", "Cd", "Te", "Zn", "Te", "Zn", "Te", "Zn", "Te", "Zn", "Te", "Zn", "Te", "Zn", "Te", "Zn", "Te", "Zn", "Te", "Zn", "Te", "Zn", "Te", "Cd", "Te", "Zn", "Te"], "positions_A": [[0.0, 0.0, 1.081], [0.0, 1.529, 3.243], [2.162, 3.058, 3.243], [2.162, 4.586, 1.081], [0.0, 0.0, 5.405], [0.0, 1.529, 7.567], [2.162, 3.058, 7.567], [2.162, 4.586, 5.405], [0.0, 6.115, 1.081], [0.0, 7.644, 3.243], [2.162, 9.172, 3.243], [2.162, 10.701, 1.081], [0.0, 6.115, 5.405], [0.0, 7.644, 7.567], [2.162, 9.172, 7.567], [2.162, 10.701, 5.405], [4.324, 0.0, 1.081], [4.324, 1.529, 3.243], [6.486, 3.058, 3.243], [6.486, 4.586, 1.081], [4.324, 0.0, 5.405], [4.324, 1.529, 7.567], [6.486, 3.058, 7.567], [6.486, 4.586, 5.405], [4.324, 6.115, 1.081], [4.324, 7.644, 3.243], [6.486, 9.172, 3.243], [6.486, 10.701, 1.081], [4.324, 6.115, 5.405], [4.324, 7.644, 7.567], [6.486, 9.172, 7.567], [6.486, 10.701, 5.405]]}, "structure_after_relaxing": {"cell_A": [[8.648, 0.0, 0.0], [0.0, 12.23, 0.0], [0.0, 0.0, 8.648]], "symbols": ["Zn", "Se", "Zn", "Te", "Zn", "Te", "Cd", "Te", "Zn", "Te", "Zn", "Te", "Zn", "Te", "Zn", "Te", "Zn", "Te", "Zn", "Te", "Zn", "Te", "Zn", "Te", "Zn", "Te", "Zn", "Te", "Cd", "Te", "Zn", "Te"], "positions_A": [[-0.016, 0.057, 1.191], [-0.002, 1.501, 3.222], [2.049, 2.94, 3.208], [2.151, 4.655, 1.196], [-0.016, 0.054, 5.281], [-0.092, 1.407, 7.571], [2.151, 3.035, 7.593], [2.048, 4.552, 5.28], [-0.023, 6.14, 1.09], [-0.016, 7.669, 3.242], [2.134, 9.211, 3.234], [2.132, 10.756, 1.099], [-0.027, 6.139, 5.389], [-0.0, 7.647, 7.563], [2.126, 9.229, 7.582], [2.143, 10.736, 5.391], [4.343, -0.028, 1.117], [4.324, 1.531, 3.243], [6.596, 2.947, 3.211], [6.501, 4.559, 1.093], [4.343, -0.024, 5.382], [4.422, 1.434, 7.574], [6.506, 3.03, 7.585], [6.598, 4.461, 5.383], [4.35, 6.121, 1.115], [4.326, 7.757, 3.159], [6.501, 9.199, 3.237], [6.518, 10.725, 1.112], [4.349, 6.109, 5.395], [4.325, 7.742, 7.667], [6.523, 9.224, 7.582], [6.507, 10.707, 5.381]]}}, "second_layer": {"material": "In0.125Al0.875As0.125Sb0.875", "cell": "one special quasirandom structure of 32 atoms", "unstrained_a_by_Vegards_law_A": 6.148, "mean_strain_in_plane_percent": -0.54, "strain_along_growth_axis_percent": 0.34, "mean_tensile_stress_in_plane_GPa": -0.6, "mean_bond_lengths_A": {"Al–As": 2.513, "Al–Sb": 2.661, "In–As": 2.647, "In–Sb": 2.779}, "band_gap_eV": {"HSE06": 1.602, "HSE06 with spin–orbit coupling": 1.414}, "HSE06_valleys_above_conduction_edge_eV": {"Δ": [0.07, 0.07, 0.0], "X": [0.08, 0.08, 0.01], "L": [0.21, 0.2, 0.12, 0.12], "Γ": [0.3]}, "splitting_of_top_two_valence_bands_from_its_parents_under_this_strain_eV": 0.045, "small_cells_own_highest_level_above_the_valence_edge_eV": 0.008, "structure_before_relaxing": {"cell_A": [[8.648, 0.0, 0.0], [0.0, 12.23, 0.0], [0.0, 0.0, 8.723]], "symbols": ["In", "As", "Al", "Sb", "Al", "Sb", "Al", "Sb", "Al", "Sb", "Al", "Sb", "Al", "Sb", "In", "Sb", "Al", "Sb", "Al", "Sb", "Al", "Sb", "Al", "Sb", "Al", "Sb", "Al", "Sb", "Al", "Sb", "Al", "As"], "positions_A": [[0.0, 0.0, 1.09], [0.0, 1.529, 3.271], [2.162, 3.058, 3.271], [2.162, 4.586, 1.09], [0.0, 0.0, 5.452], [0.0, 1.529, 7.632], [2.162, 3.058, 7.632], [2.162, 4.586, 5.452], [0.0, 6.115, 1.09], [0.0, 7.644, 3.271], [2.162, 9.172, 3.271], [2.162, 10.701, 1.09], [0.0, 6.115, 5.452], [0.0, 7.644, 7.632], [2.162, 9.172, 7.632], [2.162, 10.701, 5.452], [4.324, 0.0, 1.09], [4.324, 1.529, 3.271], [6.486, 3.058, 3.271], [6.486, 4.586, 1.09], [4.324, 0.0, 5.452], [4.324, 1.529, 7.632], [6.486, 3.058, 7.632], [6.486, 4.586, 5.452], [4.324, 6.115, 1.09], [4.324, 7.644, 3.271], [6.486, 9.172, 3.271], [6.486, 10.701, 1.09], [4.324, 6.115, 5.452], [4.324, 7.644, 7.632], [6.486, 9.172, 7.632], [6.486, 10.701, 5.452]]}, "structure_after_relaxing": {"cell_A": [[8.648, 0.0, 0.0], [0.0, 12.23, 0.0], [0.0, 0.0, 8.724]], "symbols": ["In", "As", "Al", "Sb", "Al", "Sb", "Al", "Sb", "Al", "Sb", "Al", "Sb", "Al", "Sb", "In", "Sb", "Al", "Sb", "Al", "Sb", "Al", "Sb", "Al", "Sb", "Al", "Sb", "Al", "Sb", "Al", "Sb", "Al", "As"], "positions_A": [[-0.027, 0.107, 1.198], [-0.028, 1.586, 3.394], [2.064, 2.968, 3.309], [2.142, 4.55, 1.116], [-0.114, 0.025, 5.344], [-0.018, 1.559, 7.532], [2.172, 3.052, 7.611], [2.153, 4.572, 5.436], [-0.029, 6.124, 1.104], [-0.024, 7.67, 3.287], [2.173, 9.155, 3.295], [2.227, 10.725, 1.189], [-0.013, 6.103, 5.438], [-0.106, 7.602, 7.615], [2.161, 9.187, 7.607], [2.145, 10.81, 5.348], [4.351, 0.03, 1.106], [4.35, 1.527, 3.292], [6.581, 2.988, 3.294], [6.505, 4.529, 1.127], [4.445, -0.063, 5.427], [4.341, 1.492, 7.607], [6.474, 3.076, 7.624], [6.491, 4.555, 5.426], [4.351, 6.092, 1.124], [4.349, 7.65, 3.299], [6.476, 9.253, 3.385], [6.422, 10.637, 1.093], [4.333, 6.077, 5.424], [4.43, 7.576, 7.61], [6.489, 9.273, 7.498], [6.508, 10.733, 5.423]]}}, "superlattice_before_relaxing": {"cell_A": [[8.648, 0.0, 0.0], [0.0, 12.23, 0.0], [0.0, 0.0, 34.744]], "symbols": ["Zn", "Se", "Zn", "Te", "Zn", "Te", "Cd", "Te", "Zn", "Te", "Zn", "Te", "Zn", "Te", "Zn", "Te", "Zn", "Te", "Zn", "Te", "Zn", "Te", "Zn", "Te", "Zn", "Te", "Zn", "Te", "Cd", "Te", "Zn", "Te", "Zn", "Se", "Zn", "Te", "Zn", "Te", "Cd", "Te", "Zn", "Te", "Zn", "Te", "Zn", "Te", "Zn", "Te", "Zn", "Te", "Zn", "Te", "Zn", "Te", "Zn", "Te", "Zn", "Te", "Zn", "Te", "Cd", "Te", "Zn", "Te", "In", "As", "Al", "Sb", "Al", "Sb", "Al", "Sb", "Al", "Sb", "Al", "Sb", "Al", "Sb", "In", "Sb", "Al", "Sb", "Al", "Sb", "Al", "Sb", "Al", "Sb", "Al", "Sb", "Al", "Sb", "Al", "Sb", "Al", "As", "In", "As", "Al", "Sb", "Al", "Sb", "Al", "Sb", "Al", "Sb", "Al", "Sb", "Al", "Sb", "In", "Sb", "Al", "Sb", "Al", "Sb", "Al", "Sb", "Al", "Sb", "Al", "Sb", "Al", "Sb", "Al", "Sb", "Al", "As"], "positions_A": [[8.632, 0.057, 1.191], [8.646, 1.501, 3.222], [2.049, 2.94, 3.208], [2.151, 4.655, 1.196], [8.632, 0.054, 5.281], [8.555, 1.407, 7.571], [2.151, 3.035, 7.593], [2.048, 4.552, 5.28], [8.625, 6.14, 1.09], [8.632, 7.669, 3.242], [2.134, 9.211, 3.234], [2.132, 10.756, 1.099], [8.621, 6.139, 5.389], [8.647, 7.647, 7.563], [2.126, 9.229, 7.582], [2.143, 10.736, 5.391], [4.343, 12.202, 1.117], [4.324, 1.531, 3.243], [6.596, 2.947, 3.211], [6.501, 4.559, 1.093], [4.343, 12.206, 5.382], [4.422, 1.434, 7.574], [6.506, 3.03, 7.585], [6.598, 4.461, 5.383], [4.35, 6.121, 1.115], [4.326, 7.757, 3.159], [6.501, 9.199, 3.237], [6.518, 10.725, 1.112], [4.349, 6.109, 5.395], [4.325, 7.742, 7.667], [6.523, 9.224, 7.582], [6.507, 10.707, 5.381], [8.632, 0.057, 9.839], [8.646, 1.501, 11.87], [2.049, 2.94, 11.856], [2.151, 4.655, 9.844], [8.632, 0.054, 13.929], [8.555, 1.407, 16.219], [2.151, 3.035, 16.24], [2.048, 4.552, 13.928], [8.625, 6.14, 9.738], [8.632, 7.669, 11.89], [2.134, 9.211, 11.882], [2.132, 10.756, 9.747], [8.621, 6.139, 14.037], [8.647, 7.647, 16.21], [2.126, 9.229, 16.23], [2.143, 10.736, 14.039], [4.343, 12.202, 9.764], [4.324, 1.531, 11.891], [6.596, 2.947, 11.859], [6.501, 4.559, 9.741], [4.343, 12.206, 14.03], [4.422, 1.434, 16.222], [6.506, 3.03, 16.233], [6.598, 4.461, 14.031], [4.35, 6.121, 9.763], [4.326, 7.757, 11.807], [6.501, 9.199, 11.885], [6.518, 10.725, 9.76], [4.349, 6.109, 14.043], [4.325, 7.742, 16.315], [6.523, 9.224, 16.23], [6.507, 10.707, 14.029], [8.621, 0.107, 18.494], [8.62, 1.586, 20.69], [2.064, 2.968, 20.605], [2.142, 4.55, 18.412], [8.534, 0.025, 22.64], [8.63, 1.559, 24.828], [2.172, 3.052, 24.906], [2.153, 4.572, 22.732], [8.619, 6.124, 18.4], [8.624, 7.67, 20.583], [2.173, 9.155, 20.591], [2.227, 10.725, 18.485], [8.635, 6.103, 22.734], [8.541, 7.602, 24.911], [2.161, 9.187, 24.903], [2.145, 10.81, 22.644], [4.351, 0.03, 18.402], [4.35, 1.527, 20.588], [6.581, 2.988, 20.59], [6.505, 4.529, 18.423], [4.445, 12.167, 22.723], [4.341, 1.492, 24.903], [6.474, 3.076, 24.92], [6.491, 4.555, 22.722], [4.351, 6.092, 18.42], [4.349, 7.65, 20.595], [6.476, 9.253, 20.681], [6.422, 10.637, 18.389], [4.333, 6.077, 22.72], [4.43, 7.576, 24.906], [6.489, 9.273, 24.794], [6.508, 10.733, 22.719], [8.621, 0.107, 27.218], [8.62, 1.586, 29.414], [2.064, 2.968, 29.329], [2.142, 4.55, 27.136], [8.534, 0.025, 31.364], [8.63, 1.559, 33.552], [2.172, 3.052, 33.63], [2.153, 4.572, 31.456], [8.619, 6.124, 27.124], [8.624, 7.67, 29.307], [2.173, 9.155, 29.315], [2.227, 10.725, 27.209], [8.635, 6.103, 31.457], [8.541, 7.602, 33.635], [2.161, 9.187, 33.627], [2.145, 10.81, 31.368], [4.351, 0.03, 27.126], [4.35, 1.527, 29.312], [6.581, 2.988, 29.314], [6.505, 4.529, 27.147], [4.445, 12.167, 31.447], [4.341, 1.492, 33.627], [6.474, 3.076, 33.644], [6.491, 4.555, 31.446], [4.351, 6.092, 27.144], [4.349, 7.65, 29.318], [6.476, 9.253, 29.405], [6.422, 10.637, 27.113], [4.333, 6.077, 31.444], [4.43, 7.576, 33.63], [6.489, 9.273, 33.518], [6.508, 10.733, 31.443]]}, "superlattice_after_relaxing": {"cell_A": [[8.648, 0.0, 0.0], [0.0, 12.23, 0.0], [0.0, 0.0, 34.744]], "symbols": ["Zn", "Se", "Zn", "Te", "Zn", "Te", "Cd", "Te", "Zn", "Te", "Zn", "Te", "Zn", "Te", "Zn", "Te", "Zn", "Te", "Zn", "Te", "Zn", "Te", "Zn", "Te", "Zn", "Te", "Zn", "Te", "Cd", "Te", "Zn", "Te", "Zn", "Se", "Zn", "Te", "Zn", "Te", "Cd", "Te", "Zn", "Te", "Zn", "Te", "Zn", "Te", "Zn", "Te", "Zn", "Te", "Zn", "Te", "Zn", "Te", "Zn", "Te", "Zn", "Te", "Zn", "Te", "Cd", "Te", "Zn", "Te", "In", "As", "Al", "Sb", "Al", "Sb", "Al", "Sb", "Al", "Sb", "Al", "Sb", "Al", "Sb", "In", "Sb", "Al", "Sb", "Al", "Sb", "Al", "Sb", "Al", "Sb", "Al", "Sb", "Al", "Sb", "Al", "Sb", "Al", "As", "In", "As", "Al", "Sb", "Al", "Sb", "Al", "Sb", "Al", "Sb", "Al", "Sb", "Al", "Sb", "In", "Sb", "Al", "Sb", "Al", "Sb", "Al", "Sb", "Al", "Sb", "Al", "Sb", "Al", "Sb", "Al", "Sb", "Al", "As"], "positions_A": [[8.632, 0.115, 1.109], [8.64, 1.432, 3.235], [2.047, 2.869, 3.153], [2.151, 4.524, 1.045], [8.625, -0.033, 5.271], [8.552, 1.34, 7.545], [2.151, 2.974, 7.527], [2.046, 4.502, 5.209], [8.618, 6.097, 1.014], [8.632, 7.584, 3.206], [2.122, 9.133, 3.241], [2.135, 10.795, 1.207], [8.618, 6.083, 5.369], [8.643, 7.571, 7.556], [2.118, 9.152, 7.572], [2.139, 10.654, 5.394], [4.333, 12.269, 1.041], [4.326, 1.47, 3.259], [6.597, 2.858, 3.252], [6.496, 4.494, 1.148], [4.343, 12.117, 5.364], [4.417, 1.356, 7.553], [6.497, 2.957, 7.567], [6.592, 4.412, 5.384], [4.352, 6.089, 0.974], [4.305, 7.67, 3.082], [6.489, 9.112, 3.128], [6.503, 10.726, 1.019], [4.348, 6.065, 5.355], [4.318, 7.666, 7.648], [6.517, 9.148, 7.546], [6.502, 10.606, 5.311], [8.629, -0.015, 9.81], [8.641, 1.421, 11.841], [2.048, 2.86, 11.841], [2.149, 4.566, 9.813], [8.627, -0.035, 13.888], [8.567, 1.434, 16.106], [2.155, 3.098, 16.355], [2.047, 4.46, 13.921], [8.622, 6.057, 9.733], [8.625, 7.593, 11.882], [2.123, 9.136, 11.845], [2.129, 10.686, 9.724], [8.623, 6.041, 14.017], [8.653, 7.591, 16.188], [2.131, 9.203, 16.234], [2.14, 10.649, 14.003], [4.342, 12.13, 9.749], [4.325, 1.449, 11.883], [6.595, 2.869, 11.838], [6.495, 4.482, 9.724], [4.341, 12.11, 14.012], [4.412, 1.415, 16.184], [6.506, 3.051, 16.263], [6.59, 4.389, 13.993], [4.345, 6.047, 9.75], [4.317, 7.684, 11.798], [6.493, 9.131, 11.871], [6.516, 10.649, 9.733], [4.341, 6.017, 14.024], [4.32, 7.648, 16.317], [6.517, 9.188, 16.317], [6.505, 10.612, 14.045], [8.646, 0.053, 18.592], [8.622, 1.662, 20.694], [2.07, 3.039, 20.682], [2.145, 4.683, 18.582], [8.541, 0.111, 22.664], [8.638, 1.631, 24.861], [2.175, 3.122, 24.966], [2.158, 4.635, 22.803], [8.617, 6.181, 18.469], [8.619, 7.766, 20.615], [2.181, 9.239, 20.563], [2.237, 10.678, 18.352], [8.638, 6.164, 22.743], [8.541, 7.671, 24.917], [2.162, 9.259, 24.896], [2.149, 10.888, 22.63], [4.347, 0.004, 18.433], [4.348, 1.587, 20.568], [6.578, 3.074, 20.56], [6.509, 4.585, 18.367], [4.445, 12.252, 22.731], [4.343, 1.567, 24.917], [6.48, 3.146, 24.939], [6.495, 4.607, 22.725], [4.363, 6.144, 18.536], [4.364, 7.74, 20.663], [6.48, 9.345, 20.783], [6.426, 10.644, 18.477], [4.339, 6.135, 22.758], [4.436, 7.651, 24.928], [6.493, 9.349, 24.836], [6.512, 10.83, 22.789], [8.628, 0.172, 27.25], [8.623, 1.663, 29.442], [2.065, 3.046, 29.356], [2.146, 4.629, 27.174], [8.538, 0.112, 31.4], [8.629, 1.527, 33.667], [2.159, 3.03, 33.575], [2.15, 4.648, 31.481], [8.623, 6.199, 27.133], [8.629, 7.74, 29.314], [2.179, 9.225, 29.335], [2.234, 10.788, 27.218], [8.635, 6.188, 31.472], [8.524, 7.641, 33.67], [2.15, 9.2, 33.598], [2.149, 10.892, 31.387], [4.352, 0.102, 27.137], [4.35, 1.603, 29.319], [6.583, 3.065, 29.342], [6.51, 4.602, 27.166], [4.452, 12.249, 31.456], [4.342, 1.522, 33.654], [6.488, 3.066, 33.638], [6.499, 4.622, 31.489], [4.356, 6.164, 27.159], [4.353, 7.713, 29.328], [6.479, 9.317, 29.42], [6.423, 10.711, 27.145], [4.339, 6.155, 31.46], [4.451, 7.653, 33.634], [6.506, 9.33, 33.462], [6.515, 10.817, 31.434]]}, "run_times": ["r²SCAN+rVV10 relaxation of a strained layer in VASP, 2 runs (32 atoms): 1,871 to 1,960 s each on 16 vCPUs (AMD EPYC).", "r²SCAN and HSE06 levels of a strained layer in VASP, 2 runs (32 atoms): 801 to 2,719 s each on 16 vCPUs (AMD EPYC, Intel Xeon).", "r²SCAN levels of a strained layer, without and with spin–orbit coupling, in VASP, 2 runs (32 atoms): 638 to 1,287 s each on 16 vCPUs (AMD EPYC).", "r²SCAN relaxation of the superlattice in VASP (128 atoms): 3,937 s on 60 vCPUs (AMD EPYC)."]}